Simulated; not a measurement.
{"formula": "LiClO4", "space_group": "Pnma", "property": "large polarons", "method": {"name": "r²SCAN, by Fröhlich's model and Feynman's solution of it, from the band masses, the Born charges and the vibrations at Γ", "program": "dft", "known_error": "In our tests on six simple semiconductors and halides, the electrons' coupling lay within 20% of the value that follows from measurements in five (listed by Devreese, arXiv:cond-mat/0004497) and was half of it in CuCl (whose measured phonon we took from memory), and holes, edges of d or f bands and compounds of Pb, Bi or Po weren't tested."}, "notes": ["Masses are in electron masses, at the polar phonons' energy from each band edge, and α is the Fröhlich coupling. The model leaves out short-range forces, which can trap a carrier whatever its α.", "Here k is in the reciprocal vectors of the cell that is given.", "The remaining notes are on the crystal's structure and ground state.", "The gap in r²SCAN is typically 20 to 30% too narrow, by our tests."], "caution": "Some of these results are doubtful; see the notes after them.", "values": {"electron_frohlich_coupling": null, "electron_polaron_binding_meV": null, "electron_polaron_mass_m_e": null, "hole_frohlich_coupling": null, "hole_polaron_binding_meV": null, "hole_polaron_mass_m_e": null, "mean_longitudinal_polar_phonon_meV": null}, "structure": {"cell": {"a": 8.653, "b": 6.776, "c": 4.826}, "sites": [["Li", "4a", 0, 0, 0], ["Cl", "4c", 0.1823, 0.25, 0.4642], ["O", "4c", 0.1301, 0.25, 0.7487], ["O", "4c", 0.3508, 0.25, 0.4545], ["O", "8d", 0.128, 0.0746, 0.3274]], "relaxed_in": "r²SCAN", "starting_structure": "a measured one from the Crystallography Open Database"}, "ground_state": {"method": "r²SCAN", "program": "dft", "energy_above_hull_meV_per_atom": 64, "magnetic_order": "none"}, "notes_on_the_results": {"notes": ["A vibration at Γ is imaginary, at 103i cm⁻¹, so the crystal would distort. That vibration's kinetic energy is 86% Li and 13% O.", "ε∞ is 2.31. What follows is for the undistorted crystal, and leaves out any vibration that stays imaginary with the long wave's own field. By the others, 1/ε∞ − 1/ε₀, as a mean over directions, is 0.333. The longitudinal polar modes that screen most lie between 19 and 150 meV. One mean stands for them only roughly. Of all this, only ε∞ counts as a value.", "Electrons, at Γ: the conductivity mass is 0.85, and α uses ⟨√m⟩² = 0.86. Summed over the polar modes, α is 5.52, and with a mean phonon of 48 meV the length √(ħ/2mω) is 9.6 Å. The polaron is bound by 293 meV, and its mass is 4.6. The polaron's binding and mass are unsure, since so strongly coupled a carrier may well trap itself and hop, which a large polaron's model doesn't describe. None of these numbers for the electrons counts as a value, since the crystal would distort.", "Holes, at the zone-boundary point k = (0, 0.5, 0): the conductivity mass is 3.0, and α uses ⟨√m⟩² = 3.4, over 2 bands. Summed over the polar modes, α is 10.81, and with a mean phonon of 48 meV the length √(ħ/2mω) is 4.8 Å. The polaron is bound by 738 meV, and its mass is 1200. With the band's anisotropy, the coupling is taken to add to the polaron's mass as α = 12.89 would in a round band. The bands' mixing, which is left out, would make the polaron heavier. By direction and band, the masses run from about 1.7 to 16 or more, so one mass stands for them only roughly. The polaron's binding and mass are unsure, since so strongly coupled a carrier may well trap itself and hop, which a large polaron's model doesn't describe. None of these numbers for the holes counts as a value, since the crystal would distort.", "The remaining notes are on the crystal's structure and ground state.", "Learned potentials relaxed some other structures of this formula and put them higher, and DFT didn't calculate them, so one may still be lower."]}, "run_times": {"this_property": ["r²SCAN DFPT Γ-point phonons, permittivity and Born charges with their ground state (24 atoms, 36 k-points, further k-points of its own for the field's response): 35 s on 16 vCPUs (Intel Xeon).", "r²SCAN single point with band energies, 2 runs (24 atoms, 36 k-points, bands at 56 k-points): 8 to 13 s each on 16 vCPUs (Intel Xeon).", "Together these used 15 vCPU-minutes."]}}